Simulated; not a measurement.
{"formula": "Y3Pd4Ge4", "space_group": "Immm", "property": "Bader charges", "method": {"name": "r²SCAN, with Bader's analysis of the density", "program": "our DFT code", "known_error": "In our tests on over 100 crystals, our DFT code's and VASP's mean charges of an element differed by 0.01 e in the median, and by about 0.3 e at most, in perchlorates, where our DFT code's match a calculation with all the electrons."}, "notes": ["Sites are numbered by element in the order of the structure's list, and are given only where an element's atoms differ by 0.05 e or more.", "A Bader charge is not an oxidation state: in a salt it's usually smaller, and in an alloy it also counts how the atoms share the space.", "Our own script averages the atoms' charges, and gives any maximum of the density on a bond between two like atoms of a non-metal or metalloid to those atoms.", "Electrons between the atoms, as in an electride, count as an atom's unless the density has a maximum there."], "values": {"mean_charges_e": {"Y": 1.78, "Pd": -0.87, "Ge": -0.47}, "charges_of_unlike_sites_e": {"Pd1": -0.61, "Pd2": -1.13, "Ge1": -0.73, "Ge2": -0.21}, "mean_basin_volumes_Å3": {"Y": 15.8, "Pd": 21.3, "Ge": 20.1}}, "structure": {"cell": {"a": 3.947, "b": 4.287, "c": 25.172}, "sites": [["Y", "2a", 0, 0, 0], ["Y", "4j", 0.5, 0, 0.3543], ["Pd", "4i", 0, 0, 0.2523], ["Pd", "4j", 0.5, 0, 0.0952], ["Ge", "4i", 0, 0, 0.4512], ["Ge", "4j", 0.5, 0, 0.1921]], "relaxed_in": "r²SCAN", "starting_structure": "a calculated one from the Alexandria database"}, "ground_state": {"method": "r²SCAN", "program": "our DFT code", "energy_above_hull_meV_per_atom": 34, "magnetic_order": "none"}, "notes_on_the_results": {"notes": ["The remaining notes are on the crystal's structure and ground state.", "The crystal lies 34 meV per atom above another structure of this formula, one built by analogy with a form of Ho₃Pd₄Ge₄, in space group Immm too but with its atoms arranged differently."]}, "run_times": {"this_property": ["Our DFT code, r²SCAN single point with Bader charges (11 atoms, 560 k-points): 25 s on 16 vCPUs (Intel Xeon)."]}}